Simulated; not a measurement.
{"formula": "PdSe2Br2", "space_group": "C2/m", "property": "relaxed structure and formation energy", "method": {"name": "r²SCAN+rVV10", "program": "dft", "known_error": "On layered crystals in our tests, it missed measured formation enthalpies by 0.08 eV per atom and volumes by 1.9% on average. Its competing phases and elements may have used any of our builds. Put on one zero, their energies agreed within 0.13 meV per atom in nine of ten, but about one magnetic run in fifty ended in another state."}, "notes": ["A learned potential took the relaxation's first steps, and DFT finished it. No distortion of lower symmetry was looked for, except any that an order of spins or orbitals brings, so the crystal may be unstable against one.", "The hull is built from a list of measured and predicted phases of these elements, in the same method. Most of those were relaxed by a learned potential and then loosely by DFT, which in a few left the potential's cell as it was.", "In our tests the cohesive energies of 22 transition metals missed by 0.4 eV per atom on average, and a compound carries its elements' errors in proportion.", "The formation energy is relative to fcc Pd (ferromagnetic in r²SCAN+rVV10, unlike the real metal; the moments lower that metal by about 10 meV per Pd atom), trigonal Se and solid Br₂.", "Our list of phases has no other structure of this formula, so none was compared."], "caution": "Some of these results are doubtful; see the notes after them.", "structure": {"cell": {"a": 14.094, "b": 3.803, "c": 4.635, "beta": 98.88}, "sites": [["Pd", "2a", 0, 0, 0], ["Se", "4i", 0.4412, 0, 0.2888], ["Br", "4i", 0.1668, 0, 0.2583]], "relaxed_in": "r²SCAN+rVV10", "before_relaxation": {"source": "a guess, made by putting other elements into another crystal's structure, and relaxing or resizing it with learned potentials", "space_group": "C2/m", "cell": {"a": 15.282, "b": 3.822, "c": 4.622, "beta": 101.56}, "sites": [["Pd", "2a", 0, 0, 0], ["Se", "4i", 0.4455, 0, 0.2802], ["Br", "4i", 0.1569, 0, 0.2746]]}}, "values": {"formation_energy_eV_per_atom": -0.31, "energy_above_hull_meV_per_atom": 0, "cohesive_energy_eV_per_atom": 2.87, "band_gap_eV": 0.12, "gap_is_direct": false, "least_direct_gap_eV": 0.36, "density_g_per_cm3": 5.74, "volume_Å3_per_atom": 24.54, "magnetic_order": "none", "dimensions_of_bonding": 2, "is_polar": false, "nearest_neighbours_Å": {"Se–Se": 2.36, "Pd–Br": 2.47}, "neighbours": {"Pd": "2 Br at 2.47 Å and 4 Se at 2.54 Å [PdBr₂Se₄ octahedron, angles 83 to 97°]", "Se": "1 Se at 2.36 Å and 2 Pd at 2.54 Å", "Br": "1 Pd at 2.47 Å"}, "shortest_distances_of_other_pairs_Å": {"Pd–Pd": 3.8}, "lowest_mixture_of_other_formulas": [{"formula": "PdSe2Br", "space_group": "P2/m", "share_of_atoms": 0.6, "formation_energy_eV_per_atom": -0.331, "structure_is_from": "OQMD"}, {"formula": "SeBr4", "space_group": "C2/c", "share_of_atoms": 0.25, "formation_energy_eV_per_atom": -0.154, "structure_is_by_analogy": true}, {"formula": "PdSeBr", "space_group": "P4_2/mmc", "share_of_atoms": 0.15, "formation_energy_eV_per_atom": -0.404, "structure_is_from": "OQMD"}], "energy_above_that_mixture_meV_per_atom": -12}, "notes_on_the_results": {"notes": ["With a gap as narrow as this crystal's, r²SCAN+rVV10 can put the wrong valley lowest, as it does in Ge.", "Through its 4 Se and 2 Br, Pd shares edges with 2 Pd.", "The strongest bonds, judged by their lengths, form layers, and the shortest contact between those is Br–Br at 3.54 Å.", "No moments survive from a start with parallel spins.", "The band gap is indirect, from the zone-boundary point k = (1, 0, −0.5) to a point near k = (0, 0.47, 0). The least direct gap lies at the zone-boundary point k = (1, 0, −0.5). Here k is in the reciprocal axes of the conventional cell.", "In r²SCAN+rVV10, a gap as narrow as this crystal's is often half the real one, or less."]}, "run_times": {"relaxation_and_ground_state": ["The learned potential PET-MAD, first guess at the structure, which DFT may not use (5 atoms): 13 s on 4 vCPUs (AMD EPYC).", "r²SCAN+rVV10 single point, 4 runs (5 atoms): from 6 s (120 k-points, light settings) to 13 s (384 k-points) on 4 vCPUs (AMD EPYC), summing to 38 s.", "r²SCAN+rVV10 relaxation, 3 runs (5 atoms): from 5 s (160 k-points, 2 steps) to 14 s (320 k-points, 8 steps) on 16 vCPUs (AMD EPYC), summing to 29 s.", "r²SCAN+rVV10 single point with band energies (5 atoms, 196 k-points, bands at 283 k-points): 9 s on 16 vCPUs (AMD EPYC).", "r²SCAN+rVV10 single point with band energies, 2 runs (5 atoms, 196 k-points): 9 s (bands at 5 k-points) and 11 s (bands at 38 k-points) on 4 vCPUs (AMD EPYC).", "Together these used 15 vCPU-minutes."]}}